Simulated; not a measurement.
{"formula": "LiNbF6", "space_group": "R-3", "property": "Seebeck coefficient against doping and temperature", "of": {"carriers": "electrons"}, "method": {"name": "Boltzmann equation at a constant relaxation time, on r²SCAN's bands with spin–orbit coupling", "program": "The DFT code and BoltzTraP2 26.3.1", "known_error": "In our only tests with gaps over 1 eV in r²SCAN, on three oxides and TiCoSb, whose gaps reach 2.2 eV, it fell short of all 14 measured coefficients, typically by a third."}, "notes": ["BoltzTraP2 interpolated the bands from 60 k-points that symmetry leaves distinct, and misses further points near the edges by about 2 meV.", "Each mass is that of one parabolic band with as many electrons and the same conductivity or Seebeck coefficient.", "The values without an axis are for grains of all orientations side by side.", "While one sign of carrier conducts, the coefficient depends on how the relaxation time changes with energy, and not on its length. The second set of values has scattering in proportion to the density of states, which in doped crystals missed measurements by more, nearly always falling short, and sometimes had the wrong sign.", "Doping only moves the Fermi level in the static crystal's bands, which is crude at 10²¹ per cm³. Phonon drag and polarons are left out, and whether the crystal can be so doped or so heated isn't calculated.", "The remaining notes are on the crystal's structure and ground state.", "The gap of a halide in r²SCAN is typically 25 to 35% too narrow, by our tests."], "caution": "Some of these results are doubtful; see the notes after them.", "values": {"net_doping_per_cm3": [1e+18, 1e+19, 1e+20, 1e+21], "seebeck_coefficient_microvolt_per_K": {"300 K": [-866, -667, -469, -270], "600 K": [-901, -703, -504, -305], "900 K": [-916, -718, -519, -319]}, "seebeck_coefficient_with_scattering_by_density_of_states_microvolt_per_K": {"300 K": [-825, -627, -429, -232], "600 K": [-885, -686, -488, -289], "900 K": [-908, -709, -511, -312]}, "seebeck_coefficient_by_axis_microvolt_per_K": {"a": {"300 K": [-854, -656, -457, -258], "600 K": [-892, -694, -495, -295], "900 K": [-908, -710, -511, -312]}, "c": {"300 K": [-878, -680, -482, -283], "600 K": [-910, -711, -513, -313], "900 K": [-923, -724, -526, -326]}}, "conductivity_over_relaxation_time_1e18_per_ohm_m_s": {"300 K": [0.00066, 0.0066, 0.066, 0.62], "600 K": [0.00033, 0.0033, 0.033, 0.32], "900 K": [0.00022, 0.0022, 0.022, 0.21]}, "conductivity_over_relaxation_time_by_axis_1e18_per_ohm_m_s": {"a": {"300 K": [0.00052, 0.0052, 0.052, 0.49], "600 K": [0.00024, 0.0024, 0.024, 0.23], "900 K": [0.00015, 0.0015, 0.015, 0.15]}, "c": {"300 K": [0.00093, 0.0093, 0.093, 0.9], "600 K": [0.00051, 0.0051, 0.051, 0.5], "900 K": [0.00035, 0.0035, 0.035, 0.34]}}, "fermi_level_above_the_conduction_band_bottom_eV": {"300 K": [-0.22, -0.16, -0.1, -0.04], "600 K": [-0.49, -0.37, -0.25, -0.13], "900 K": [-0.76, -0.58, -0.4, -0.22]}, "conductivity_mass_in_electron_masses": {"300 K": [43, 43, 43, 45], "600 K": [85, 85, 85, 88], "900 K": [130, 130, 130, 130]}, "seebeck_mass_in_electron_masses": {"300 K": [18, 18, 18, 17], "600 K": [12, 12, 12, 11], "900 K": [8.8, 8.8, 8.8, 8.5]}, "highest_power_factor_over_relaxation_time_1e10_W_per_m_K2_s": {"300 K": 4.6, "600 K": 3.0, "900 K": 2.2}, "doping_at_that_power_factor_per_cm3": {"300 K": 1e+21, "600 K": 1e+21, "900 K": 1e+21}, "seebeck_coefficient_at_that_power_factor_microvolt_per_K": {"300 K": -270, "600 K": -305, "900 K": -319}, "gap_of_these_bands_eV": 6.1}, "structure": {"cell": {"a": 5.203, "c": 13.611}, "sites": [["Li", "3a", 0, 0, 0], ["Nb", "3b", 0, 0, 0.5], ["F", "18f", 0.0091, 0.4027, 0.2475]], "relaxed_in": "r²SCAN", "starting_structure": "a calculated one from the Materials Project"}, "ground_state": {"method": "r²SCAN", "program": "dft", "energy_above_hull_meV_per_atom": 0, "magnetic_order": "none"}, "notes_on_the_results": {"notes": ["The electrons are so heavy that they may hop rather than move in bands, which the calculation assumes.", "The bands have a gap of 6.10 eV, against a gap of 6.13 eV without spin–orbit coupling.", "Within 0.3 eV of their bottom, the conduction bands have minima at the zone-boundary point k = (0.5, 0, 0.5) (3 valleys), at Γ (one valley, 0.05 eV higher) and at Γ (one valley, 0.18 eV higher). Here k is in the reciprocal axes of the conventional cell. Valleys with a barrier of under 15 meV between them count as one.", "The highest power factor is sought among the dopings of 10¹⁷ to 10²¹ per cm³ that give the coefficient the carriers' own sign, and leave the Fermi level within 0.5 eV of the gap. At 300, 600 and 900 K it is still rising at one of those limits."]}, "run_times": {"this_property": ["r²SCAN+SOC single point with band energies, 2 runs (8 atoms, 98 k-points): 3 s (bands at 40 k-points) and 7 s (bands at 60 k-points) on 16 vCPUs (AMD EPYC).", "BoltzTraP2, band interpolation and Boltzmann transport (8 atoms, 13 bands, 60 irreducible k-points): 8 s on 4 vCPUs (AMD EPYC).", "BoltzTraP2, band interpolation and search for valleys (8 atoms, 13 bands, 60 irreducible k-points): 2 s on 4 vCPUs (AMD EPYC).", "Together these used 3.3 vCPU-minutes."]}}